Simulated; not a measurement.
{"formula": "RuSi", "space_group": "P2_13", "property": "self-trapping of a carrier as a small polaron", "of": {"carrier": "electron"}, "method": {"name": "r²SCAN supercell at one k-point, searched from several distortions in PBEsol, with the carrier's self-interaction avoided by taking its energy from an orbital of the distorted, neutral cell and its forces from a run with a twentieth of it, and corrected for the cell's size", "program": "VASP 6.6.1, with our DFT code for the permittivities, and pydefect 0.10.1 for the correction", "known_error": "In 34 cases in oxides and halides, of which only three were free holes, it agreed with measurement on whether a carrier traps itself."}, "notes": ["The remaining notes are on the crystal's structure and ground state.", "In an intermetallic compound, boride, carbide or silicide of a transition metal, the gap in r²SCAN can be too wide as well as too narrow."], "caution": "Some of these results are doubtful; see the notes after them.", "values": {"trapping_energy_eV": null}, "structure": {"cell": {"a": 4.705}, "sites": [["Ru", "4a", 0.1207, 0.1207, 0.1207], ["Si", "4a", 0.4125, 0.4125, 0.4125]], "relaxed_in": "r²SCAN", "starting_structure": "a calculated one from the Materials Project"}, "ground_state": {"method": "r²SCAN", "program": "our DFT code", "energy_above_hull_meV_per_atom": 0, "magnetic_order": "none"}, "notes_on_the_results": {"notes": ["The supercell has 72 atoms, and its images lie 10.5 Å apart. In that cell, at one mean-value k-point, away from Γ, VASP relaxed two starting distortions with PBEsol. In r²SCAN, at that k-point, the undistorted cell's lowest empty orbital is 96% on Ru, counting only what lies within spheres about the atoms, which would miss much of it if it is s-like. The electron's level is the energy of the lowest empty orbital of the distorted, neutral cell.", "Self-trapping energy: not settled, since from one starting structure its level reached the other band edge, which a semilocal gap puts too near, and the method can't follow it there."]}, "run_times": {"this_property": ["Our DFT code, r²SCAN single point (8 atoms, 5×5×5 k-mesh): 2 s on 4 vCPUs (AMD EPYC).", "Our DFT code, r²SCAN DFPT permittivity and Born charges with their ground state (8 atoms, 5×5×5 k-mesh): 69 s on 4 vCPUs (AMD EPYC).", "Our DFT code, r²SCAN DFPT Γ-point phonons with their ground state (8 atoms, 5×5×5 k-mesh): 4.8 min on 4 vCPUs (AMD EPYC)."]}}